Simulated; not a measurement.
{"formula": "SrSc2O4", "space_group": "Pnma", "property": "point defect", "of": {"defect": "Zr on Sc's site", "site": ["Sc", "4c", 0.0787, 0.25, 0.8939]}, "method": {"name": "DD-RSH-CAM supercell at one k-point, with the atoms held where r²SCAN left them after a search in PBEsol, and corrected for its size", "program": "VASP 6.6.1, with our DFT code for the band gap and the permittivities, and pydefect 0.10.1 for the correction", "known_error": "Seventeen donors' levels were 0.19 eV from measured ones on average, but the six deeper than 0.1 eV were 0.4 off and the worst 1.7."}, "notes": ["Charges from +1 to −1 were calculated, in a supercell of 84 atoms whose images lie 9.6 Å apart. There, at one mean-value k-point, away from Γ, VASP relaxed eleven defect structures with PBEsol, and then, with r²SCAN, the best at each charge that the defect held. A relaxation stops, often at its first step in the second functional, once it is predicted to gain under 4 meV more in the first or 8 meV in the second, and that gain is counted. One that runs out of steps may have up to 50 meV left. The size correction (after Kumagai and Oba) uses a static permittivity of 16 to 21 by axis. Of two sites it is on the one that is lowest at a charge of +1, by 0.13 eV in PBEsol. Its other charges were started only there, and on another site its levels may differ.", "Only the nearest neighbours are listed, so longer bonds may be left out.", "In our tests on nine oxides of Zn, Cd or main-group metals, DD-RSH-CAM's gap was always wider than the measured one, by 0.7 eV on average. So this gap may be too wide, and levels may lie nearer one edge or both than is given.", "The remaining notes are on the crystal's structure and ground state.", "The gap in r²SCAN is typically 20 to 30% too narrow, by our tests."], "caution": "Some of these results are doubtful; see the notes after them.", "values": {"host_band_gap_eV": 6.53, "stable_charges": [1, 0], "further_charges_may_be_stable": true, "transition_levels": [{"charges": "+1/0", "above_valence_band_eV": 6.05, "below_conduction_band_eV": 0.48}]}, "structure": {"cell": {"a": 9.696, "b": 3.186, "c": 11.295}, "sites": [["Sr", "4c", 0.2447, 0.25, 0.1537], ["Sc", "4c", 0.0697, 0.25, 0.39], ["Sc", "4c", 0.0787, 0.25, 0.8939], ["O", "4c", 0.0745, 0.25, 0.5737], ["O", "4c", 0.2925, 0.25, 0.8403], ["O", "4c", 0.3835, 0.25, 0.5205], ["O", "4c", 0.4782, 0.25, 0.2834]], "relaxed_in": "r²SCAN", "starting_structure": "a calculated one from the Alexandria database"}, "ground_state": {"method": "r²SCAN", "program": "our DFT code", "energy_above_hull_meV_per_atom": 0, "magnetic_order": "none"}, "notes_on_the_results": {"notes": ["VASP then ran DD-RSH-CAM on two of the defect's structures and on the perfect cell, with the atoms held. Those are the states that were stable in r²SCAN or might become so, with any other spin that lay lowest in PBEsol but that neither of the two could hold, and the hybrid hasn't tested any other charge. The valence-band top is the perfect cell's highest level, moved by r²SCAN's step from its k-point to the true top, and the gap of 6.5 eV is DD-RSH-CAM's by our DFT code. DD-RSH-CAM's share of exact exchange falls from 100% at short range to 24% at long range, which is the inverse of the crystal's electronic permittivity, and is half way between at 0.3 Å.", "As the Fermi level rises through the gap, the defect's charge goes from +1 to 0. (+1/0) lies 6.05 eV above the valence-band top and 0.48 eV below the conduction-band bottom. No negative state was found to be stable in the gap (but no starting structure put a second electron into the first one's distortion).", "Counting from the valence-band top, the study from r²SCAN's energies, in HSE06's gap of 5.2 eV, has (+1/0) at 4.79 eV. That puts (+1/0) 0.37 eV below HSE06's conduction-band bottom. That study's energy at a charge of 0 isn't plain r²SCAN's, whose self-interaction tends to spread a carrier. The trapped electron's energy is taken from its orbital, as calculated in the same structure without that carrier. Not all of that study's levels are settled.", "At a charge of +1, it has 6 O at 2.08 to 2.14 Å, where Sc had 6 O at 2.10 to 2.17 Å. At a charge of 0, with one unpaired electron and 59% of the atoms' spin on one Zr, it has 6 O at 2.13 to 2.19 Å, where Sc had 6 O at 2.10 to 2.17 Å.", "With self-interaction taken out, the study in r²SCAN traps an electron 0.37 eV from the conduction-band bottom, at a charge of 0. Methods can differ by half an eV or more on such a carrier, even on one structure.", "Where Zr has a partly filled d or f shell, its levels are less sure, since its structures and spins come from semilocal functionals, and a hybrid too can misplace such a shell. At a charge of −1 the extra electrons spread widely from each of the search's usual starting structures that settled in PBEsol, whose conduction band lies too low. So four distorted starting structures were relaxed again at a k-point where that band lies 0.66 eV higher. None gave a settled structure with those electrons localised in the gap. A DX centre isn't ruled out.", "The remaining notes are on the crystal's structure and ground state.", "Only estimates put some other structures of this formula higher, so one may still be lower. They rest partly on a stored DFT result in ABINIT's r²SCAN, shifted by a fit to the scale of our DFT code's r²SCAN, and partly on a structure that a learned potential relaxed, and DFT didn't."]}, "run_times": {"this_property": ["Our DFT code, r²SCAN DFPT permittivity and Born charges with their ground state (28 atoms, 24 k-points, further k-points of its own for the field's response): 25 s on 16 vCPUs (AMD EPYC).", "Our DFT code, RPA@r²SCAN dielectric matrix at one q-point with its ground state (28 atoms, 3 k-points, 1,456 empty bands, 150 eV screening cutoff): 47 s on 16 vCPUs (AMD EPYC).", "Our DFT code, DD-RSH-CAM single point (28 atoms, 24 k-points): 2.1 min on 16 vCPUs (AMD EPYC).", "Our DFT code, DD-RSH-CAM's screened stand-in single point with band energies (28 atoms, 24 k-points, bands at 1 k-point): 2.5 min on 16 vCPUs (AMD EPYC).", "Our DFT code, r²SCAN single point (28 atoms, 24 k-points): 12 s on 4 vCPUs (AMD EPYC).", "Our DFT code, HSE06 single point with band energies (28 atoms, 24 k-points, bands at 1 k-point): 1.9 min on 16 vCPUs (AMD EPYC).", "Our DFT code, r²SCAN single point with band energies (28 atoms, 81 k-points, bands at 4 k-points): 7 s on 16 vCPUs (AMD EPYC).", "Our DFT code, r²SCAN DFPT Γ-point phonons, permittivity and Born charges with their ground state (28 atoms, 24 k-points, further k-points of its own for the field's response): 60 s on 16 vCPUs (AMD EPYC).", "pydefect, finite-size charge corrections, 19 runs: 2 to 8 s each on 4 vCPUs (AMD EPYC), summing to 64 s.", "Its runs, timed or not, include those on the perfect crystal, and the semilocal search for the defect's structures."]}}